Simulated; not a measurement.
{"formula": "Ce2Si7", "space_group": "Cmmm", "property": "orbital make-up of the electronic states", "method": {"name": "r²SCAN, with Löwdin's projections of the states", "program": "our DFT code", "known_error": "In our tests on 61 crystals, our DFT code and VASP agreed within 0.05 eV on a centre and 1 point on a share nine times in ten, but another choice of orbitals often changes a share by 10 to 60% of itself, and typically moves a centre by 0.1 eV, or by 0.3 for an early metal's d and 0.7 for a metal's p."}, "notes": ["Our DFT code projects the states on free atoms' orbitals, made orthogonal by Löwdin's method, and our own script averages over energy, so counts and shares are approximate.", "A shell's centre is the mean energy of the middle 80% of its filled states, over all its element's atoms, and its marks are the means around their 10% and 90% points. Its count includes its share of the bonds, so a formally empty shell has one too.", "Energies are from the Fermi level, and states are counted down to −12 eV, or −17 for Ce 5d and Si 3p. A shell may have gaps between its marks, so its centre is a mean and needn't be a level. Weight in a distant band can pull a mark far out, and the centre too.", "Densities of states are of both spins, and are converged to about 5%, except beside narrow peaks and in dips. Those at the Fermi level are averaged over about 0.1 eV, so beside a steep edge they take in its tail.", "The rest of the states lies in shells that aren't named, such as most elements' outer s, or in no orbital, as between the atoms. Most metals' empty p shells aren't projected on, so their neighbours' counts and shares take in part of that weight.", "The d shell of Ce is wide enough to take in part of the neighbours' states, so its weight in the filled states and at the Fermi level can be too high.", "These states are calculated without spin–orbit coupling, which would split Ce 4f.", "The remaining notes are on the crystal's structure and ground state.", "r²SCAN leaves the 4f electron of trivalent Ce at the Fermi level, which can make an insulator a metal. A partly filled 4f shell has several states in r²SCAN, and a calculation can end in one that is up to 0.1 eV per atom above the lowest."], "structure": {"cell": {"a": 7.061, "b": 9.903, "c": 4.445}, "sites": [["Ce", "4i", 0, 0.2951, 0], ["Si", "2c", 0.5, 0, 0.5], ["Si", "4g", 0.1796, 0, 0], ["Si", "8q", 0.1909, 0.1312, 0.5]], "relaxed_in": "r²SCAN", "starting_structure": "a calculated one from the Materials Project"}, "values": {"filled_shells": {"Ce 5d": {"electrons_per_atom": 2.6, "centre_eV": -3.55, "lower_mark_eV": -8.9, "upper_mark_eV": -0.7}, "Ce 4f": {"electrons_per_atom": 1.2, "centre_eV": -0.69, "lower_mark_eV": -2.7, "upper_mark_eV": -0.1}, "Si 3p": {"electrons_per_atom": 2.6, "centre_eV": -4.13, "lower_mark_eV": -9.3, "upper_mark_eV": -0.9}}, "states_at_the_fermi_level_per_eV_per_atom": 0.76, "mean_states_per_eV_per_atom_in_ranges_from_the_fermi_level": {"−1.5 to 0 eV": 0.52, "−0.3 to 0 eV": 0.63, "0 to 0.3 eV": 0.93, "0 to 1.5 eV": 2.09}, "shares_at_the_fermi_level_percent": {"Ce 4f": 53, "Si 3p": 25, "Ce 5d": 12, "the rest": 10}, "states_at_the_fermi_level_per_eV_per_atom_of_its_element": {"Ce 5d": 0.39, "Ce 4f": 1.82, "Si 3p": 0.25}}, "ground_state": {"method": "r²SCAN", "program": "our DFT code", "energy_above_hull_meV_per_atom": 150, "magnetic_order": "none"}, "notes_on_the_results": {"notes": ["Within 1.5 eV of the Fermi level the density of states, per eV and atom and averaged over about 0.1 eV, is highest (5.06) at +0.75 eV. It stays above half of that from +0.48 to +0.93 eV. Within 1.5 eV of the Fermi level it is lowest (0.41) at −1.25 eV."]}, "run_times": {"this_property": ["Our DFT code, r²SCAN single point with density of states (9 atoms, 288 k-points, 2,160-point k-mesh for the density of states): 18 s on 16 vCPUs (AMD EPYC)."]}}